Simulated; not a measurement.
{"formula": "Ag2Bi2SeS3", "space_group": "Imm2", "property": "Bader charges", "method": {"name": "r²SCAN, with Bader's analysis of the density", "program": "our DFT code", "known_error": "In our tests on over 100 crystals, our DFT code's and VASP's mean charges of an element differed by 0.01 e in the median, and by about 0.3 e at most, in perchlorates, where our DFT code's match a calculation with all the electrons."}, "notes": ["A Bader charge is not an oxidation state: in a salt it's usually smaller, and in an alloy it also counts how the atoms share the space.", "Our own script averages the atoms' charges, and gives any maximum of the density on a bond between two like atoms of a non-metal or metalloid to those atoms.", "The values leave out spin–orbit coupling.", "The remaining notes are on the crystal's structure and ground state.", "r²SCAN puts Cu's and Ag's filled d levels too high, so such a compound's gap is typically 0.6 to 1.1 eV too narrow, and can close.", "With spin–orbit coupling a gap in r²SCAN is usually too narrow, so it needn't be nearer the real one than the gap without."], "structure": {"cell": {"a": 5.582, "b": 5.706, "c": 11.679}, "sites": [["Ag", "2a", 0, 0, 0], ["Ag", "2b", 0, 0.5, 0.2339], ["Bi", "2a", 0, 0, 0.4938], ["Bi", "2b", 0, 0.5, 0.7462], ["Se", "2a", 0, 0, 0.7532], ["S", "2a", 0, 0, 0.2587], ["S", "2b", 0, 0.5, 0.5105], ["S", "2b", 0, 0.5, 0.9956]], "relaxed_in": "r²SCAN", "starting_structure": "a calculated one from the Materials Project"}, "values": {"mean_charges_e": {"Ag": 0.45, "Bi": 1.32, "Se": -0.78, "S": -0.92}, "mean_basin_volumes_Å3": {"Ag": 20.1, "Bi": 21.8, "Se": 27.0, "S": 25.1}}, "ground_state": {"method": "r²SCAN", "program": "our DFT code", "energy_above_hull_meV_per_atom": 49, "magnetic_order": "none"}, "notes_on_the_results": {"notes": ["The remaining notes are on the crystal's structure and ground state.", "Spin–orbit coupling takes the ground state's density of states at the Fermi level from 0.00 to 0.03 per eV per atom."]}, "run_times": {"this_property": ["Our DFT code, r²SCAN single point with Bader charges (8 atoms, 200 k-points): 24 s on 4 vCPUs (AMD EPYC)."]}}